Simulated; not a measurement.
{"formula": "AgSn2Bi", "space_group": "R-3m", "property": "electric field gradients and quadrupole couplings", "method": {"name": "r²SCAN+rVV10", "program": "dft", "known_error": "In our tests on 74 crystals, 83 quadrupole couplings of various elements lay typically 10% from the measured ones, and within 25% four times in five, though small ones can be far off."}, "notes": ["The gradients are for atoms at rest. Vzz is the tensor's principal value of largest size. A coupling is the size of eQVzz/h, for the isotope's tabulated quadrupole moment Q (Stone, IAEA, INDC(NDS)-0833, 2021, and for Bi arXiv:2503.19488). The gradients are calculated with harder PAW data than usual, which can change the gradients at elements other than Bi by about a tenth.", "Spin–orbit coupling is left out, which can move the gradients at and beside Sn and Bi. In our tests it moved some heavy elements' by next to nothing, and Bi's in Bi₂Se₃ by over half."], "caution": "Some of these results are doubtful; see the notes after them.", "structure": {"cell": {"a": 3.31, "c": 32.812}, "sites": [["Ag", "3a", 0, 0, 0], ["Sn", "6c", 0, 0, 0.4034], ["Bi", "3b", 0, 0, 0.5]], "relaxed_in": "r²SCAN+rVV10", "starting_structure": "a calculated one from the Alexandria database"}, "values": {"sites": {"Ag": {"Vzz_1e21_V_per_m2": -2.26, "asymmetry": 0.0}, "Sn": {"Vzz_1e21_V_per_m2": -8.99, "asymmetry": 0.0}, "Bi": {"Vzz_1e21_V_per_m2": -16.6, "asymmetry": 0.0, "Vzz_axis": "along c (towards a neighbouring Sn)", "isotope": "209Bi", "quadrupole_coupling_size_MHz": 170, "highest_NQR_line_MHz": 28.3}}}, "ground_state": {"method": "r²SCAN+rVV10", "program": "dft", "energy_above_hull_meV_per_atom": 157, "magnetic_order": "none"}, "notes_on_the_results": {"notes": ["By Löwdin's projections, Bi's p orbital along the axis of Vzz holds 1.04 electrons, and the two across it 0.99 each on average. These counts move charge from anions to cations, so they compare only between sites with like neighbours, and to about 0.03 electron. In our tests an imbalance of under 0.2 electron followed the gradient poorly.", "At Ag and Sn, a coarser mesh of k-points may change the gradient by up to a quarter, or by 0.04 × 10²¹ V/m² where it is small."]}, "run_times": {"this_property": ["r²SCAN+rVV10 single point with electric field gradients, 2 runs (4 atoms, 800 eV cutoff): 26 s (4,563 k-points) and 60 s (11,664 k-points) on 16 vCPUs (Intel Xeon).", "r²SCAN+rVV10 single point (4 atoms, 2,000 k-points): 31 s on 4 vCPUs (Intel Xeon).", "Together these used 25 vCPU-minutes."]}}